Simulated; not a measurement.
{"material": "amorphous Si₀.₈Al₀.₂O₁.₆₃N₀.₁₈ on Si", "family": "amorphous insulators on silicon, germanium and other cubic channels", "design": {"channel": "Si", "host": "Si", "guest": "Al", "share": 0.2, "nitrogen": 0.1}, "what": "one periodic stack of amorphous Si₀.₈Al₀.₂O₁.₆₃N₀.₁₈ and Si(001), with two interfaces", "formula": "Al9N9O88Si124", "method": "A stack is periodic, with two abrupt interfaces on Si(001), and has no native oxide, interlayer, hydrogen or fixed charge. The insulator has just enough extra anions to take the electrons of the faces' cut bonds. The insulator was melted and quenched between the faces by the learned potential PET-MAD, with every mass set to 25 u, under restraints that keep the channel whole, its back bonds free of anions, the anions apart and the film unpolarised. Then r²SCAN relaxed it for up to about eight steps at one k-point, with the channel's inner planes held, and lined up the two sides by the potentials at their atoms. The insulator's edges are medians over 6 cells of the glass alone, which PET-MAD quenched and r²SCAN relaxed. They are from PBE0 with 1/ε∞ of exact exchange, in one snapshot of PET-MAD's zero-point and 300 K vibrations. The channel's edges are HSE06's at r²SCAN's lattice, with the valence edge raised as spin–orbit coupling raises r²SCAN's. The code is our DFT code, but for the channel's lattice and spin–orbit shift and the glass's ε∞, which are VASP's.", "check_against_measurements": {"summary": "This method failed its check, against internal photoemission from one group on 12 channels and photoemission from seven groups on silicon. Between channels, a change in the insulator's conduction edge over the channel's valence edge was 0.68 eV off (root mean square), where 0.5 was allowed and predicting no change gives 0.70. A change of insulator was 0.69 eV off for electrons, against 0.64, and 0.87 for holes, against 0.92. Without silica, both were about twice as far off as predicting no change. Against internal photoemission, the conduction edges of insulators other than silica lay 0.5 eV too low on silicon, on average, and 0.5 eV too high on germanium. Barriers for holes were 0.7 eV too high on average, and Al₂O₃'s and HfO₂'s on silicon 0.9 to 2.3 eV too high. Nine of the alloy channels weren't compared, SiGe among them. The channel's gap, which the barrier for electrons subtracts, is unchecked, as are the density, the permittivity and the bonds.", "properties": {}}, "caveats": ["The potential feels no long-range field, and it sets where the ions near the interface end up, and so the interface's dipole. Melting eight pairs again in r²SCAN moved their mean barriers by up to 0.7 eV, and the standard errors leave that out.", "A stack has a gap if r²SCAN gives it over 0.3 eV at its one k-point. The others are averaged in, and the mean is unsound if they are the majority.", "By our own rule, a cell is partly crystallised if its cations' strongest Bragg peak is over half a perfect crystal's. Glassy ones have 0.15 to 0.4 of it, and some lie between.", "The hybrid's gaps of these glasses can miss those of real films by about 2 eV either way. Silica's is 9.9 eV against a measured 8.9 (Afanas'ev and Stesmans, 2000)."], "against_photoemission": "This very pair wasn't compared. In the check's SiO₂ on Si, the insulator's conduction edge over the channel's valence edge is 0.11 eV below the median of 3 series of measurements (whose values span 0.2 eV), and the barrier for holes is 1.13 eV above the median of 5 series of measurements (whose values span 0.5 eV). Nitrogen moves the valence edge, and this design may miss by another amount.", "this_stack": {"electron_barrier_ev": 1.545, "hole_barrier_ev": 5.563, "r2scan_gap_at_one_k_point_ev": 0.202}, "mean_of_all_stacks": {"electron_barrier_ev": 2.473, "hole_barrier_ev": 4.635, "percent_with_a_gap": 70.0}, "partly_crystallised": false, "strongest_bragg_peak_of_the_cations": 0.207, "mean_atom_of_the_channel_faces": {"bonds_to_insulator_anions": 2.0, "bonds_to_insulator_cations": 0.0, "bonds_along_the_face": 0.0, "share_with_under_four_bonds": 0.062}, "largest_force_left_ev_angstrom": 0.037, "quench_ps": 13.8, "structure_from_learned_potential": {"lattice_angstrom": [[10.88, 0.0, 0.0], [0.0, 10.88, 0.0], [0.0, 0.0, 31.673]], "sites_fractional": [["Si", 0.0236, 0.0106, 0.4109], ["Si", 0.2333, 0.2169, 0.4223], ["Si", 0.0173, 0.5063, 0.4344], ["Si", 0.2169, 0.7134, 0.4274], ["Si", 0.5194, 0.0142, 0.4335], ["Si", 0.7259, 0.217, 0.4362], ["Si", 0.5376, 0.5155, 0.4366], ["Si", 0.7108, 0.7375, 0.464], ["Si", 0.1253, 0.3744, 0.3871], ["Si", 0.3856, 0.1158, 0.3849], ["Si", 0.1222, 0.8501, 0.3799], ["Si", 0.3822, 0.6155, 0.3916], ["Si", 0.6249, 0.3661, 0.3915], ["Si", 0.8627, 0.1245, 0.3861], ["Si", 0.639, 0.8598, 0.3975], ["Si", 0.8666, 0.6118, 0.3921], ["Si", 0.9971, 0.2511, 0.3441], ["Si", 0.251, 0.9945, 0.3428], ["Si", 0.9823, 0.7337, 0.343], ["Si", 0.2539, 0.4995, 0.3449], ["Si", 0.5016, 0.2507, 0.344], ["Si", 0.7428, 0.9896, 0.3458], ["Si", 0.5031, 0.7503, 0.3484], ["Si", 0.7473, 0.4927, 0.3462], ["Si", 0.125, 0.125, 0.3006], ["Si", 0.375, 0.375, 0.3006], ["Si", 0.125, 0.625, 0.3006], ["Si", 0.375, 0.875, 0.3006], ["Si", 0.625, 0.125, 0.3006], ["Si", 0.875, 0.375, 0.3006], ["Si", 0.625, 0.625, 0.3006], ["Si", 0.875, 0.875, 0.3006], ["Si", 0.0, 0.0, 0.2576], ["Si", 0.25, 0.25, 0.2576], ["Si", 0.0, 0.5, 0.2576], ["Si", 0.25, 0.75, 0.2576], ["Si", 0.5, 0.0, 0.2576], ["Si", 0.75, 0.25, 0.2576], ["Si", 0.5, 0.5, 0.2576], ["Si", 0.75, 0.75, 0.2576], ["Si", 0.125, 0.375, 0.2147], ["Si", 0.375, 0.125, 0.2147], ["Si", 0.125, 0.875, 0.2147], ["Si", 0.375, 0.625, 0.2147], ["Si", 0.625, 0.375, 0.2147], ["Si", 0.875, 0.125, 0.2147], ["Si", 0.625, 0.875, 0.2147], ["Si", 0.875, 0.625, 0.2147], ["Si", 0.0, 0.25, 0.1717], ["Si", 0.25, 0.0, 0.1717], ["Si", 0.0, 0.75, 0.1717], ["Si", 0.25, 0.5, 0.1717], ["Si", 0.5, 0.25, 0.1717], ["Si", 0.75, 0.0, 0.1717], ["Si", 0.5, 0.75, 0.1717], ["Si", 0.75, 0.5, 0.1717], ["Si", 0.125, 0.125, 0.1288], ["Si", 0.375, 0.375, 0.1288], ["Si", 0.125, 0.625, 0.1288], ["Si", 0.375, 0.875, 0.1288], ["Si", 0.625, 0.125, 0.1288], ["Si", 0.875, 0.375, 0.1288], ["Si", 0.625, 0.625, 0.1288], ["Si", 0.875, 0.875, 0.1288], ["Si", 0.0019, 0.9982, 0.0861], ["Si", 0.2508, 0.2492, 0.0863], ["Si", 0.0073, 0.4921, 0.0873], ["Si", 0.2522, 0.7522, 0.0864], ["Si", 0.5085, 0.9915, 0.0869], ["Si", 0.7461, 0.2547, 0.0844], ["Si", 0.5019, 0.4986, 0.0847], ["Si", 0.7498, 0.7504, 0.0862], ["Si", 0.1326, 0.3711, 0.0411], ["Si", 0.3833, 0.1227, 0.0487], ["Si", 0.1348, 0.8841, 0.0429], ["Si", 0.3777, 0.626, 0.044], ["Si", 0.6251, 0.3853, 0.0376], ["Si", 0.8738, 0.1205, 0.045], ["Si", 0.6341, 0.8729, 0.0398], ["Si", 0.8771, 0.6194, 0.0491], ["Si", 0.9803, 0.2595, 0.0039], ["Si", 0.2904, 0.9878, 0.0018], ["Si", 0.0201, 0.7296, 0.0112], ["Si", 0.2323, 0.5282, 0.0011], ["Si", 0.5129, 0.2274, 0.0034], ["Si", 0.7308, 0.0301, 0.9988], ["Si", 0.4866, 0.7641, 0.0007], ["Si", 0.7887, 0.4864, 0.9986], ["Si", 0.9326, 0.5489, 0.9271], ["O", 0.432, 0.3933, 0.8854], ["O", 0.2928, 0.5028, 0.9561], ["O", 0.6069, 0.0677, 0.6325], ["O", 0.8223, 0.3936, 0.6165], ["Si", 0.4147, 0.7305, 0.5664], ["N", 0.58, 0.7134, 0.8602], ["O", 0.233, 0.7314, 0.7455], ["Al", 0.2304, 0.3728, 0.5609], ["N", 0.0028, 0.6591, 0.8975], ["Al", 0.6696, 0.982, 0.67], ["O", 0.8133, 0.0603, 0.6821], ["Si", 0.4651, 0.2762, 0.8587], ["O", 0.2466, 0.2218, 0.7448], ["O", 0.6252, 0.8172, 0.4986], ["O", 0.4494, 0.4073, 0.7206], ["O", 0.2339, 0.4593, 0.7586], ["O", 0.9528, 0.7826, 0.9686], ["O", 0.1395, 0.902, 0.5933], ["O", 0.0614, 0.7349, 0.5439], ["Si", 0.1735, 0.1633, 0.5066], ["Si", 0.3321, 0.1814, 0.9294], ["Al", 0.3178, 0.1575, 0.7884], ["Si", 0.7358, 0.1914, 0.8386], ["O", 0.4067, 0.0159, 0.6835], ["O", 0.4097, 0.4083, 0.5643], ["O", 0.0159, 0.2091, 0.9559], ["O", 0.2559, 0.8043, 0.4662], ["O", 0.2461, 0.472, 0.5177], ["O", 0.6403, 0.4593, 0.5699], ["O", 0.4016, 0.1594, 0.8839], ["O", 0.8012, 0.1056, 0.8742], ["O", 0.7111, 0.8348, 0.6576], ["O", 0.0238, 0.2686, 0.8709], ["O", 0.1177, 0.6975, 0.8204], ["Si", 0.9032, 0.1003, 0.6412], ["O", 0.3807, 0.8687, 0.9943], ["O", 0.4038, 0.2872, 0.8093], ["Si", 0.9708, 0.3427, 0.83], ["O", 0.1951, 0.509, 0.8675], ["Si", 0.307, 0.9163, 0.4932], ["N", 0.5496, 0.7837, 0.5857], ["O", 0.096, 0.3781, 0.7065], ["O", 0.9853, 0.225, 0.6378], ["O", 0.6103, 0.9884, 0.7251], ["O", 0.1337, 0.1012, 0.4247], ["Al", 0.3147, 0.4866, 0.9029], ["O", 0.5301, 0.7205, 0.9526], ["N", 0.6542, 0.6015, 0.452], ["O", 0.4657, 0.4461, 0.4774], ["O", 0.978, 0.4247, 0.4765], ["Si", 0.6924, 0.8094, 0.8413], ["O", 0.1723, 0.4373, 0.6053], ["O", 0.6955, 0.1197, 0.7953], ["O", 0.4391, 0.6296, 0.5299], ["O", 0.1175, 0.6144, 0.4467], ["O", 0.7129, 0.8884, 0.8844], ["Si", 0.8952, 0.2773, 0.5977], ["O", 0.4312, 0.0642, 0.7681], ["O", 0.6204, 0.1168, 0.4511], ["O", 0.6111, 0.2523, 0.8563], ["N", 0.779, 0.8164, 0.571], ["Si", 0.1818, 0.7821, 0.5665], ["O", 0.0257, 0.4335, 0.9297], ["O", 0.8608, 0.5715, 0.558], ["O", 0.4805, 0.5174, 0.8065], ["O", 0.5435, 0.2039, 0.7061], ["O", 0.2045, 0.0164, 0.5059], ["Si", 0.3911, 0.4937, 0.5176], ["Si", 0.815, 0.9816, 0.9028], ["Al", 0.9037, 0.9364, 0.7074], ["O", 0.1581, 0.816, 0.6713], ["O", 0.8265, 0.1364, 0.599], ["Al", 0.2446, 0.5602, 0.6247], ["O", 0.7224, 0.6164, 0.6251], ["O", 0.1149, 0.622, 0.9948], ["O", 0.1855, 0.9724, 0.8763], ["Si", 0.1728, 0.5069, 0.7096], ["Si", 0.7676, 0.5133, 0.5906], ["O", 0.9755, 0.491, 0.8376], ["Si", 0.543, 0.0877, 0.5877], ["Si", 0.2623, 0.9215, 0.915], ["O", 0.532, 0.3802, 0.6403], ["O", 0.3962, 0.0685, 0.5999], ["O", 0.596, 0.0031, 0.5504], ["O", 0.2253, 0.9074, 0.7993], ["O", 0.3192, 0.8405, 0.5407], ["O", 0.8005, 0.2592, 0.4793], ["O", 0.0021, 0.9703, 0.8192], ["O", 0.4253, 0.2495, 0.962], ["Si", 0.341, 0.0996, 0.6462], ["Si", 0.0707, 0.2942, 0.9182], ["O", 0.0299, 0.1851, 0.4933], ["O", 0.4308, 0.9738, 0.4748], ["Si", 0.1458, 0.3245, 0.7509], ["Al", 0.401, 0.422, 0.772], ["Si", 0.1299, 0.9331, 0.6419], ["O", 0.8235, 0.7728, 0.8208], ["O", 0.8726, 0.3613, 0.9994], ["Si", 0.6936, 0.7581, 0.6126], ["N", 0.2812, 0.0431, 0.95], ["O", 0.3652, 0.7214, 0.8133], ["Al", 0.9272, 0.8588, 0.7897], ["Si", 0.0786, 0.5901, 0.8546], ["O", 0.3989, 0.6239, 0.8862], ["O", 0.0683, 0.6121, 0.7089], ["O", 0.1963, 0.1329, 0.8206], ["Si", 0.0186, 0.7996, 0.923], ["O", 0.5638, 0.2287, 0.5739], ["O", 0.1649, 0.8205, 0.9336], ["N", 0.8026, 0.5537, 0.951], ["O", 0.9309, 0.3116, 0.5503], ["Si", 0.1433, 0.9991, 0.8286], ["O", 0.2, 0.0585, 0.6512], ["O", 0.3941, 0.859, 0.9029], ["O", 0.7848, 0.0038, 0.952], ["O", 0.3533, 0.2429, 0.6595], ["N", 0.2845, 0.6925, 0.5949], ["O", 0.2624, 0.2341, 0.4729], ["Si", 0.4826, 0.0762, 0.7217], ["Si", 0.2354, 0.7618, 0.7953], ["O", 0.0454, 0.3116, 0.7871], ["Si", 0.6443, 0.8609, 0.5467], ["O", 0.1984, 0.2209, 0.5523], ["Si", 0.4857, 0.7407, 0.9044], ["Si", 0.1126, 0.7541, 0.7157], ["O", 0.8168, 0.9477, 0.7564], ["Si", 0.4693, 0.3161, 0.6817], ["O", 0.6207, 0.1294, 0.9906], ["O", 0.9849, 0.9722, 0.6536], ["Si", 0.6819, 0.9893, 0.7726], ["Si", 0.4628, 0.6333, 0.8361], ["Al", 0.8949, 0.7187, 0.5381], ["O", 0.6235, 0.8913, 0.8042], ["O", 0.2773, 0.5439, 0.6771], ["O", 0.9492, 0.9157, 0.9017], ["N", 0.0019, 0.8375, 0.737], ["O", 0.8302, 0.2987, 0.8251], ["O", 0.8466, 0.7409, 0.4855], ["Si", 0.933, 0.2978, 0.4988], ["O", 0.2196, 0.2801, 0.9205], ["Si", 0.5398, 0.367, 0.5887]]}, "structure_after_r2scan": {"lattice_angstrom": [[10.88, 0.0, 0.0], [0.0, 10.88, 0.0], [0.0, 0.0, 31.673]], "sites_fractional": [["Si", 0.018, 0.0054, 0.4193], ["Si", 0.2298, 0.2192, 0.4192], ["Si", 0.0205, 0.5147, 0.4311], ["Si", 0.2163, 0.7252, 0.4248], ["Si", 0.5172, 0.0259, 0.43], ["Si", 0.7294, 0.2216, 0.4315], ["Si", 0.5386, 0.5269, 0.4351], ["Si", 0.7049, 0.7578, 0.4612], ["Si", 0.1247, 0.3781, 0.3853], ["Si", 0.3841, 0.1226, 0.3818], ["Si", 0.1203, 0.8606, 0.3789], ["Si", 0.3815, 0.6219, 0.3915], ["Si", 0.6267, 0.3743, 0.391], ["Si", 0.8691, 0.1222, 0.3853], ["Si", 0.6354, 0.8696, 0.3965], ["Si", 0.8709, 0.6179, 0.3891], ["Si", 0.9967, 0.2514, 0.3435], ["Si", 0.2513, 0.996, 0.3419], ["Si", 0.9872, 0.7376, 0.342], ["Si", 0.2556, 0.5031, 0.3445], ["Si", 0.5055, 0.2561, 0.343], ["Si", 0.7446, 0.993, 0.3451], ["Si", 0.5035, 0.753, 0.3478], ["Si", 0.749, 0.4963, 0.3451], ["Si", 0.125, 0.125, 0.3006], ["Si", 0.375, 0.375, 0.3006], ["Si", 0.125, 0.625, 0.3006], ["Si", 0.375, 0.875, 0.3006], ["Si", 0.625, 0.125, 0.3006], ["Si", 0.875, 0.375, 0.3006], ["Si", 0.625, 0.625, 0.3006], ["Si", 0.875, 0.875, 0.3006], ["Si", 0.0, 0.0, 0.2576], ["Si", 0.25, 0.25, 0.2576], ["Si", 0.0, 0.5, 0.2576], ["Si", 0.25, 0.75, 0.2576], ["Si", 0.5, 0.0, 0.2576], ["Si", 0.75, 0.25, 0.2576], ["Si", 0.5, 0.5, 0.2576], ["Si", 0.75, 0.75, 0.2576], ["Si", 0.125, 0.375, 0.2147], ["Si", 0.375, 0.125, 0.2147], ["Si", 0.125, 0.875, 0.2147], ["Si", 0.375, 0.625, 0.2147], ["Si", 0.625, 0.375, 0.2147], ["Si", 0.875, 0.125, 0.2147], ["Si", 0.625, 0.875, 0.2147], ["Si", 0.875, 0.625, 0.2147], ["Si", 0.0, 0.25, 0.1717], ["Si", 0.25, 0.0, 0.1717], ["Si", 0.0, 0.75, 0.1717], ["Si", 0.25, 0.5, 0.1717], ["Si", 0.5, 0.25, 0.1717], ["Si", 0.75, 0.0, 0.1717], ["Si", 0.5, 0.75, 0.1717], ["Si", 0.75, 0.5, 0.1717], ["Si", 0.125, 0.125, 0.1288], ["Si", 0.375, 0.375, 0.1288], ["Si", 0.125, 0.625, 0.1288], ["Si", 0.375, 0.875, 0.1288], ["Si", 0.625, 0.125, 0.1288], ["Si", 0.875, 0.375, 0.1288], ["Si", 0.625, 0.625, 0.1288], ["Si", 0.875, 0.875, 0.1288], ["Si", 0.9979, 0.0013, 0.0853], ["Si", 0.2468, 0.2529, 0.0854], ["Si", 0.0034, 0.496, 0.0866], ["Si", 0.2491, 0.7562, 0.0856], ["Si", 0.5032, 0.9957, 0.0859], ["Si", 0.7431, 0.2568, 0.0838], ["Si", 0.497, 0.5027, 0.0839], ["Si", 0.7465, 0.7533, 0.0855], ["Si", 0.1264, 0.3749, 0.0393], ["Si", 0.3758, 0.1255, 0.0464], ["Si", 0.1292, 0.887, 0.0414], ["Si", 0.371, 0.6304, 0.0417], ["Si", 0.6185, 0.3867, 0.0364], ["Si", 0.8681, 0.1224, 0.0429], ["Si", 0.6277, 0.8762, 0.0383], ["Si", 0.8723, 0.6222, 0.0476], ["Si", 0.9721, 0.2641, 0.0019], ["Si", 0.2803, 0.9926, 0.9987], ["Si", 0.0132, 0.7344, 0.0091], ["Si", 0.2222, 0.5346, 0.999], ["Si", 0.505, 0.2301, 0.0012], ["Si", 0.7209, 0.0349, 0.997], ["Si", 0.4768, 0.7726, 0.9984], ["Si", 0.7812, 0.4895, 0.9977], ["Si", 0.9238, 0.559, 0.9272], ["O", 0.4216, 0.4072, 0.8822], ["O", 0.2836, 0.5106, 0.9538], ["O", 0.5909, 0.0735, 0.63], ["O", 0.8252, 0.4183, 0.6145], ["Si", 0.4147, 0.7489, 0.5664], ["N", 0.5606, 0.728, 0.8564], ["O", 0.2075, 0.7324, 0.7416], ["Al", 0.2214, 0.3957, 0.5555], ["N", 0.9886, 0.6688, 0.8954], ["Al", 0.6605, 0.012, 0.6705], ["O", 0.8067, 0.0812, 0.68], ["Si", 0.4479, 0.2877, 0.8561], ["O", 0.2268, 0.2398, 0.7426], ["O", 0.6209, 0.836, 0.4984], ["O", 0.4366, 0.4251, 0.7211], ["O", 0.2141, 0.4757, 0.754], ["O", 0.944, 0.7928, 0.9671], ["O", 0.1452, 0.9243, 0.5908], ["O", 0.0583, 0.7578, 0.5431], ["Si", 0.1747, 0.1775, 0.5038], ["Si", 0.3194, 0.1902, 0.9274], ["Al", 0.2935, 0.1733, 0.787], ["Si", 0.7226, 0.2001, 0.8362], ["O", 0.3823, 0.0429, 0.682], ["O", 0.4055, 0.4312, 0.5641], ["O", 0.0069, 0.2162, 0.953], ["O", 0.2554, 0.8144, 0.465], ["O", 0.2504, 0.4946, 0.5135], ["O", 0.6361, 0.4834, 0.572], ["O", 0.3835, 0.1711, 0.8804], ["O", 0.7862, 0.1165, 0.8726], ["O", 0.7275, 0.8649, 0.6592], ["O", 0.0131, 0.2806, 0.8683], ["O", 0.0995, 0.7063, 0.8173], ["Si", 0.8921, 0.1184, 0.6385], ["O", 0.3723, 0.8768, 0.9886], ["O", 0.3782, 0.3035, 0.8078], ["Si", 0.9553, 0.355, 0.8286], ["O", 0.1841, 0.5211, 0.8639], ["Si", 0.3061, 0.9294, 0.4906], ["N", 0.5498, 0.8048, 0.5864], ["O", 0.0763, 0.3928, 0.703], ["O", 0.9798, 0.2391, 0.6332], ["O", 0.5888, 0.0096, 0.7224], ["O", 0.1353, 0.102, 0.4238], ["Al", 0.3018, 0.4969, 0.9007], ["O", 0.5191, 0.7311, 0.9492], ["N", 0.6491, 0.6212, 0.4496], ["O", 0.4732, 0.4611, 0.478], ["O", 0.9774, 0.4376, 0.4739], ["Si", 0.6739, 0.8211, 0.837], ["O", 0.1528, 0.463, 0.5976], ["O", 0.6965, 0.1264, 0.7917], ["O", 0.4434, 0.6489, 0.5301], ["O", 0.1182, 0.624, 0.444], ["O", 0.7015, 0.8994, 0.8794], ["Si", 0.8878, 0.2967, 0.5949], ["O", 0.4127, 0.0873, 0.7664], ["O", 0.6197, 0.1264, 0.4474], ["O", 0.5914, 0.2569, 0.8494], ["N", 0.7761, 0.8445, 0.5698], ["Si", 0.1819, 0.8021, 0.5647], ["O", 0.0179, 0.4444, 0.9266], ["O", 0.8543, 0.598, 0.5564], ["O", 0.4588, 0.5351, 0.8038], ["O", 0.5277, 0.2226, 0.7025], ["O", 0.206, 0.0303, 0.5051], ["Si", 0.3954, 0.5138, 0.5164], ["Si", 0.8019, 0.99, 0.9005], ["Al", 0.8655, 0.917, 0.6957], ["O", 0.1507, 0.8454, 0.6693], ["O", 0.8093, 0.1616, 0.598], ["Al", 0.2347, 0.574, 0.6206], ["O", 0.7281, 0.6445, 0.6253], ["O", 0.1039, 0.6269, 0.9891], ["O", 0.1738, 0.9716, 0.8688], ["Si", 0.1615, 0.5168, 0.7029], ["Si", 0.7665, 0.538, 0.5903], ["O", 0.9623, 0.5029, 0.8347], ["Si", 0.529, 0.109, 0.5862], ["Si", 0.2474, 0.932, 0.9103], ["O", 0.5223, 0.4035, 0.6405], ["O", 0.3817, 0.0979, 0.5986], ["O", 0.5795, 0.0234, 0.5486], ["O", 0.1989, 0.9166, 0.7902], ["O", 0.3211, 0.8565, 0.539], ["O", 0.8011, 0.2685, 0.4749], ["O", 0.9788, 0.9716, 0.8121], ["O", 0.417, 0.2543, 0.9592], ["Si", 0.3213, 0.1281, 0.6443], ["Si", 0.0601, 0.3044, 0.9162], ["O", 0.0307, 0.2001, 0.4913], ["O", 0.4286, 0.9868, 0.4714], ["Si", 0.1245, 0.3417, 0.748], ["Al", 0.3789, 0.4375, 0.7712], ["Si", 0.1178, 0.9574, 0.6384], ["O", 0.7988, 0.7792, 0.8136], ["O", 0.8639, 0.3636, 0.9943], ["Si", 0.6968, 0.7846, 0.6118], ["N", 0.2652, 0.0514, 0.946], ["O", 0.3449, 0.7378, 0.8097], ["Al", 0.9028, 0.8621, 0.7815], ["Si", 0.0645, 0.6007, 0.853], ["O", 0.3812, 0.6382, 0.8837], ["O", 0.0659, 0.6264, 0.6922], ["O", 0.1667, 0.1391, 0.8153], ["Si", 0.0053, 0.8095, 0.921], ["O", 0.5585, 0.2508, 0.575], ["O", 0.1525, 0.83, 0.9291], ["N", 0.7924, 0.5597, 0.95], ["O", 0.9202, 0.3267, 0.5469], ["Si", 0.1196, 0.0027, 0.8228], ["O", 0.1795, 0.0878, 0.6475], ["O", 0.3814, 0.8727, 0.8987], ["O", 0.7726, 0.0067, 0.9496], ["O", 0.3365, 0.2712, 0.6577], ["N", 0.2819, 0.7099, 0.5933], ["O", 0.2634, 0.2441, 0.4694], ["Si", 0.4622, 0.0988, 0.72], ["Si", 0.2136, 0.7707, 0.7911], ["O", 0.0238, 0.3268, 0.7838], ["Si", 0.639, 0.8844, 0.5456], ["O", 0.1989, 0.242, 0.5486], ["Si", 0.4708, 0.7537, 0.9021], ["Si", 0.0959, 0.7657, 0.709], ["O", 0.7885, 0.9431, 0.7477], ["Si", 0.4538, 0.3397, 0.6808], ["O", 0.6114, 0.1332, 0.986], ["O", 0.9677, 0.984, 0.6451], ["Si", 0.6662, 0.9991, 0.769], ["Si", 0.4411, 0.6499, 0.8338], ["Al", 0.8913, 0.7436, 0.5356], ["O", 0.6019, 0.906, 0.8008], ["O", 0.2738, 0.5374, 0.6715], ["O", 0.9367, 0.9246, 0.8981], ["N", 0.9719, 0.8324, 0.7282], ["O", 0.8143, 0.3114, 0.8242], ["O", 0.8403, 0.7624, 0.4838], ["Si", 0.9306, 0.3101, 0.4953], ["O", 0.2094, 0.2918, 0.9175], ["Si", 0.5337, 0.3899, 0.5892]]}, "definitions": "The barrier for holes is the channel's valence edge less the insulator's, and that for electrons is the insulator's conduction edge less the channel's. By our own rule, the glass's valence edge passes over one filled level for every 20 anions, which in oxides usually puts it 0.2 to 0.7 eV under the highest, and with nitrogen can put it further. Its conduction edge passes over up to as many empty levels that are spread over fewer than ten atoms.", "run_times": ["r²SCAN and HSE06 on the channel's crystal in our DFT code (8 atoms): 26 s on 16 vCPUs (Intel Xeon).", "melt, quench and vibrations of the glass with PET-MAD, 6 runs (118 atoms): 1,769 to 3,896 s each on 4 vCPUs (AMD EPYC).", "r²SCAN relaxation of the glass in our DFT code, 6 runs (118 atoms): 90 to 330 s each on 16 vCPUs (AMD EPYC, Intel Xeon).", "levels of the glass in our DFT code, once with HSE06 and twice with dielectric-dependent PBE0, 6 runs (118 atoms): 316 to 517 s each on 16 vCPUs (AMD EPYC, Intel Xeon).", "melt and quench of the insulator on the channel with PET-MAD, 10 runs (230 atoms): 725 to 2,435 s each on 16 vCPUs (AMD EPYC, Intel Xeon).", "r²SCAN relaxation of the stack in our DFT code, 10 runs (230 atoms): 110 to 191 s each on 16 vCPUs (AMD EPYC, Intel Xeon)."]}